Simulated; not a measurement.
{"formula": "NaTlF4", "space_group": "P3_121", "property": "relaxed structure and formation energy", "method": {"name": "r²SCAN", "program": "our DFT code", "known_error": "On oxides and halides in our tests, it missed measured formation enthalpies by 0.07 eV per atom and volumes by 1% on average. Its competing phases and elements may have used any of our builds. Put on one zero, their energies agreed within 0.13 meV per atom in nine of ten, but about one magnetic run in fifty ended in another state."}, "notes": ["A learned potential took the relaxation's first steps, and DFT finished it. No distortion of lower symmetry was looked for, except any that an order of spins or orbitals brings, so the crystal may be unstable against one.", "The values with spin–orbit coupling rest on a further run, with no atom moved. All the others leave it out. In our tests on six compounds, our DFT code and VASP differed by 0.01 eV per atom on average in the coupling's effect on the formation energy.", "The hull is built from a list of measured and predicted phases of these elements, in the same method. Most of those were relaxed by a learned potential and then loosely by DFT, which in a few left the potential's cell as it was.", "Without spin–orbit coupling, which lowers free atoms of Tl, Pb, Bi and Po, the cohesive energy is too high.", "A label such as Tl1 counts that element's sites, in the structure's order.", "The formation energy is relative to bcc Na, hcp Tl and F₂ molecules.", "The gap of a halide in r²SCAN is typically 25 to 35% too narrow, by our tests."], "structure": {"cell": {"a": 7.622, "c": 9.476}, "sites": [["Na", "6c", 0.1703, 0.5023, 0.3227], ["Tl", "3a", 0.1733, 0, "1/3"], ["Tl", "3a", 0.66, 0, "1/3"], ["F", "6c", 0.0051, 0.155, 0.4148], ["F", "6c", 0.0208, 0.6902, 0.4207], ["F", "6c", 0.1466, 0.4822, 0.5732], ["F", "6c", 0.1845, 0.4881, 0.072]], "relaxed_in": "r²SCAN", "before_relaxation": {"source": "a calculated one from the Materials Cloud three-dimensional crystals database, as copied in the data set Massive Atomic Diversity", "space_group": "P3_121", "cell": {"a": 7.655, "c": 9.526}, "sites": [["Na", "6c", 0.1707, 0.5021, 0.323], ["Tl", "3a", 0.173, 0, "1/3"], ["Tl", "3a", 0.6604, 0, "1/3"], ["F", "6c", 0.0056, 0.1548, 0.4147], ["F", "6c", 0.022, 0.6913, 0.4213], ["F", "6c", 0.1457, 0.4816, 0.5735], ["F", "6c", 0.185, 0.4871, 0.0719]]}}, "values": {"formation_energy_eV_per_atom": -2.374, "energy_above_hull_meV_per_atom": 0, "cohesive_energy_eV_per_atom": 3.49, "band_gap_eV": 3.02, "gap_is_direct": false, "least_direct_gap_eV": 3.06, "density_g_per_cm3": 6.34, "volume_Å3_per_atom": 13.24, "magnetic_order": "none", "formation_energy_with_spin_orbit_eV_per_atom": -2.351, "band_gap_with_spin_orbit_eV": 3.01, "least_direct_gap_with_spin_orbit_eV": 3.03, "dimensions_of_bonding": 3, "is_polar": false, "nearest_neighbours_Å": {"Tl–F": 2.12, "Na–F": 2.38}, "neighbours": {"Na": "8 F at 2.38 to 2.45 Å [NaF₈ cube]", "Tl1 and Tl2": "8 F at 2.12 to 2.41 Å [TlF₈ cube]", "F1": "3 Tl (1 at 2.27, 1 at 2.39 and 1 at 2.41 Å) and 1 Na at 2.45 Å", "F2 and F3": "2 Tl at 2.21 to 2.34 Å and 2 Na at 2.38 to 2.45 Å", "F4": "1 Tl at 2.12 Å and 3 Na (1 at 2.38, 1 at 2.39 and 1 at 2.42 Å)"}, "shortest_distances_of_other_pairs_Å": {"Tl–Tl": 3.71, "Na–Na": 3.71, "Na–Tl": 3.76}, "lowest_mixture_of_other_formulas": [{"formula": "Na2TlF5", "space_group": "Pnma", "share_of_atoms": 0.667, "formation_energy_eV_per_atom": -2.532, "structure_is_by_analogy": true}, {"formula": "TlF3", "space_group": "Pnma", "share_of_atoms": 0.333, "formation_energy_eV_per_atom": -2.006, "structure_is_from": "the Materials Project"}], "energy_above_that_mixture_meV_per_atom": -18}, "notes_on_the_results": {"notes": ["Through its 8 F, Na shares edges with 5 Na and 7 Tl. Through its 8 F, Tl1 shares edges with 6 Na and 6 Tl. Through its 8 F, Tl2 shares edges with 8 Na and 4 Tl.", "Another structure of this formula, one built by analogy with a form of RbTlF₄, in space group P4/mmm, lies 3 meV per atom below the crystal, which counts as a tie, and its volume is about 3% smaller.", "No moments survive from a start with parallel spins.", "The band gap is indirect, from L to Γ. The least direct gap lies at Γ."]}, "run_times": {"relaxation_and_ground_state": ["The learned potential PET-MAD, first guess at the structure, which DFT may not use (36 atoms): 14 s on 4 vCPUs (Intel Xeon).", "Our DFT code, r²SCAN single point, 2 runs (36 atoms, 18 k-points): 18 s and 35 s (spin-polarised) on 4 vCPUs (AMD EPYC).", "Our DFT code, r²SCAN single point (36 atoms, 100 k-points): 12 s on 16 vCPUs (AMD EPYC).", "Our DFT code, r²SCAN relaxation (36 atoms, 18 k-points, 4 steps): 11 s on 16 vCPUs (AMD EPYC).", "Our DFT code, r²SCAN single point with band energies (36 atoms, 18 k-points, bands at 25 k-points): 15 s on 16 vCPUs (AMD EPYC).", "Our DFT code, r²SCAN single point with band energies (36 atoms, 18 k-points, bands at 8 k-points): 28 s on 4 vCPUs (AMD EPYC).", "Our DFT code, r²SCAN+SOC single point with band energies (36 atoms, 18 k-points, bands at 11 k-points): 29 s on 16 vCPUs (AMD EPYC).", "Together these used 24 vCPU-minutes."]}}